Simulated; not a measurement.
{"series": "β-Hydride elimination from OiPr in Zr(OiPr)Z3, in the gas", "what_changes": "the ligand Z, which stays", "about": "These values are gathered from the members' own records, and the series may have further members that aren't given here. A pair of members is compared in the methods that have both. The methods disagree on it if two put it in opposite orders, each by more than any stated margin, and it's otherwise too close to tell if one is within that margin. Signs are counted likewise. A percentage is null where the mean size is within the margin. Agreement between methods doesn't show that they're right.", "quantities": [{"quantity": "the reaction's enthalpy at 298 K, in kJ/mol", "methods_and_checks": ["Single points, in Gaussian bases, on PBE0-D3(BJ) structures, with shared vibrational and spin–orbit terms. CCSD(T) is in a triple-zeta basis, with MP2's correction to quadruple zeta. A member may never have been made. The check that follows covers only the members that are marked as within it. On 16 measured enthalpies of reductive elimination (of H2, CH4, SiH4 or a halogen, mostly from groups 13 and 14), ωB97M-V is off by a mean of 11 kJ/mol (3.7%), and passes the marks that were set beforehand."], "members": [{"member": "ZrCl3(OiPr) (Z = Cl)", "note": "In PBE0-D3(BJ), the saddle keeps 1 stray imaginary mode, of up to 54i cm⁻¹, which pushing the atoms that way didn't remove.", "ωB97M-V": 255.6, "PBE0-D3(BJ)": 262.0, "r²SCAN-D4": 260.5, "ωB97M(2)": 264.5, "CCSD(T)": 263.9}, {"member": "Zr(NMe2)3(OiPr) (Z = NMe2, dimethylamido)", "ωB97M-V": 215.4, "PBE0-D3(BJ)": 220.1, "r²SCAN-D4": 216.6, "ωB97M(2)": 219.0, "CCSD(T)": 221.4}, {"member": "Zr(OMe)3(OiPr) (Z = OMe, methoxo)", "ωB97M-V": 212.9, "PBE0-D3(BJ)": 218.5, "r²SCAN-D4": 216.2, "ωB97M(2)": 217.1, "CCSD(T)": 220.5}, {"member": "Zr(OiPr)4 (Z = OiPr, isopropoxo)", "ωB97M-V": 212.3, "PBE0-D3(BJ)": 217.2, "r²SCAN-D4": 214.9, "ωB97M(2)": 216.6}], "agreement": {"margin": 4.0, "all methods": {"on_each_member's_sign": {"agree": 4, "disagree": 0}, "on_each_pair's_order": {"agree": 3, "disagree": 0, "too_close_to_tell": 3}}, "PBE0-D3(BJ) against ωB97M-V": {"on_each_member's_sign": {"agree": 4, "disagree": 0}, "on_each_pair's_order": {"agree": 3, "disagree": 0, "too_close_to_tell": 3}, "mean_difference": 5.4, "mean_absolute_difference_as_percent_of_the_mean_size": 2.4, "mean_absolute_difference_in_changes_between_members_as_percent_of_their_mean_size": 4.4}, "r²SCAN-D4 against ωB97M-V": {"on_each_member's_sign": {"agree": 4, "disagree": 0}, "on_each_pair's_order": {"agree": 3, "disagree": 0, "too_close_to_tell": 3}, "mean_difference": 3.0, "mean_absolute_difference_as_percent_of_the_mean_size": 1.3, "mean_absolute_difference_in_changes_between_members_as_percent_of_their_mean_size": 8.9}, "ωB97M(2) against ωB97M-V": {"on_each_member's_sign": {"agree": 4, "disagree": 0}, "on_each_pair's_order": {"agree": 3, "disagree": 0, "too_close_to_tell": 3}, "mean_difference": 5.25, "mean_absolute_difference_as_percent_of_the_mean_size": 2.3, "mean_absolute_difference_in_changes_between_members_as_percent_of_their_mean_size": 12.1}, "CCSD(T) against ωB97M-V": {"on_each_member's_sign": {"agree": 3, "disagree": 0}, "on_each_pair's_order": {"agree": 2, "disagree": 0, "too_close_to_tell": 1}, "mean_difference": 7.3, "mean_absolute_difference_as_percent_of_the_mean_size": 3.2, "mean_absolute_difference_in_changes_between_members_as_percent_of_their_mean_size": 5.4}}}, {"quantity": "the saddle point's enthalpy over the separate reactants at 298 K, in kJ/mol", "methods_and_checks": ["Single points, in Gaussian bases, on PBE0-D3(BJ) structures, with shared vibrational and spin–orbit terms. CCSD(T) is in a triple-zeta basis, with MP2's correction to quadruple zeta. A member may never have been made. The check that follows covers only the members that are marked as within it. A check on 9 measured activation energies (of β-hydride elimination from alkyls of B, Al and Ga, and of the decay of SiH4, Si2H6 and GeH4) missed its marks, as only 5 gave a saddle in PBE0. With ωB97M-V added for such saddles, 9 of the same cases give one, and ωB97M-V is off by a mean of 10 kJ/mol (6.3%), and most on Si2H6, whose saddle lies under its products. Its changes between like molecules are 83% off, and too few are clear for a verdict."], "members": [{"member": "ZrCl3(OiPr) (Z = Cl)", "note": "In enthalpy the saddle lies below the separate products, so parting those takes more than this barrier. In PBE0-D3(BJ), the saddle keeps 1 stray imaginary mode, of up to 54i cm⁻¹, which pushing the atoms that way didn't remove.", "ωB97M-V": 182.0, "PBE0-D3(BJ)": 190.5, "r²SCAN-D4": 184.5, "ωB97M(2)": 191.9, "CCSD(T)": 193.7}, {"member": "Zr(OMe)3(OiPr) (Z = OMe, methoxo)", "note": "PBE0-D3(BJ) gave no saddle here that could be followed down to both sides, so for this barrier the structures and vibrations of the saddle and the reactants are ωB97M-V's. In enthalpy the saddle lies below the separate products, so parting those takes more than this barrier.", "ωB97M-V": 178.3, "PBE0-D3(BJ)": 182.9, "r²SCAN-D4": 171.3, "ωB97M(2)": 184.6, "CCSD(T)": 187.7}, {"member": "Zr(OiPr)4 (Z = OiPr, isopropoxo)", "note": "PBE0-D3(BJ) gave no saddle here that could be followed down to both sides, so for this barrier the structures and vibrations of the saddle and the reactants are ωB97M-V's. In enthalpy the saddle lies below the separate products, so parting those takes more than this barrier.", "ωB97M-V": 178.8, "PBE0-D3(BJ)": 185.3, "r²SCAN-D4": 175.0, "ωB97M(2)": 185.8}], "agreement": {"margin": 4.0, "all methods": {"on_each_member's_sign": {"agree": 3, "disagree": 0}, "on_each_pair's_order": {"agree": 0, "disagree": 0, "too_close_to_tell": 3}}, "PBE0-D3(BJ) against ωB97M-V": {"on_each_member's_sign": {"agree": 3, "disagree": 0}, "on_each_pair's_order": {"agree": 0, "disagree": 0, "too_close_to_tell": 3}, "mean_difference": 6.53, "mean_absolute_difference_as_percent_of_the_mean_size": 3.6, "mean_absolute_difference_in_changes_between_members_as_percent_of_their_mean_size": null}, "r²SCAN-D4 against ωB97M-V": {"on_each_member's_sign": {"agree": 3, "disagree": 0}, "on_each_pair's_order": {"agree": 0, "disagree": 0, "too_close_to_tell": 3}, "mean_difference": -2.77, "mean_absolute_difference_as_percent_of_the_mean_size": 2.5, "mean_absolute_difference_in_changes_between_members_as_percent_of_their_mean_size": null}, "ωB97M(2) against ωB97M-V": {"on_each_member's_sign": {"agree": 3, "disagree": 0}, "on_each_pair's_order": {"agree": 0, "disagree": 0, "too_close_to_tell": 3}, "mean_difference": 7.73, "mean_absolute_difference_as_percent_of_the_mean_size": 4.3, "mean_absolute_difference_in_changes_between_members_as_percent_of_their_mean_size": null}, "CCSD(T) against ωB97M-V": {"on_each_member's_sign": {"agree": 2, "disagree": 0}, "on_each_pair's_order": {"agree": 0, "disagree": 0, "too_close_to_tell": 1}, "mean_difference": 10.5, "mean_absolute_difference_as_percent_of_the_mean_size": 5.9, "mean_absolute_difference_in_changes_between_members_as_percent_of_their_mean_size": null}}}]}